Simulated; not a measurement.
{"formula": "AlCrMoO6", "space_group": "P4_2nm", "property": "band gap", "method": {"name": "HSE06, without phonons or spin–orbit coupling", "program": "dft", "known_error": "In our tests on 44 magnetic insulators of 3d metals, HSE06 missed the measured gap, mostly an edge of absorption, by 0.7 eV on average, and was usually too wide."}, "notes": ["HSE06's band edges were sought on its k-mesh, at points where the ground state's bands lie at or near their edges, and where its own levels pointed to a narrower gap. So a place that symmetry doesn't fix is usually taken from those bands, and is only rough.", "Coordinates of k are in the reciprocal axes of the conventional cell.", "The remaining notes are on the crystal's structure and ground state.", "r²SCAN+U can choose the wrong magnetic order, or give one to a crystal that really has none."], "values": {"band_gap_eV": 2.26, "gap_type": "indirect", "valence_top_at": "M", "conduction_bottom_at": "near k = (0.36, 0.36, 0.5)", "least_direct_gap_eV": 2.32, "least_direct_gap_at": "A", "sizes_of_the_largest_moments_within_atomic_spheres_μB": {"Cr": 2.4}}, "structure": {"cell": {"a": 4.533, "c": 8.722}, "sites": [["Al", "2a", 0, 0, 0], ["Cr", "2a", 0, 0, 0.3298], ["Mo", "2a", 0, 0, 0.663], ["O", "4c", 0.191, 0.191, 0.8325], ["O", "4c", 0.1969, 0.1969, 0.1598], ["O", "4c", 0.2025, 0.2025, 0.5061]], "relaxed_in": "r²SCAN+U (U = 1 eV on Cr and 2.7 eV on Mo)", "starting_structure": "a calculated one from the Alexandria database"}, "ground_state": {"method": "r²SCAN+U", "program": "dft", "energy_above_hull_meV_per_atom": 33, "band_gap_eV": 1.31, "magnetic_order": "antiferromagnetic"}, "run_times": {"this_property": ["HSE06 single point with band energies (18 atoms, 75 k-points, bands at 8 k-points, spin-polarised): 1.9 min on 16 vCPUs (AMD EPYC)."]}}